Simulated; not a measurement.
{"formula": "Au3O4", "space_group": "P2_1/c", "property": "electric field gradients and quadrupole couplings", "method": {"name": "r²SCAN", "program": "dft", "known_error": "These runs use the DFT code's usual PAW data, as the ground state did."}, "notes": ["The gradients are for atoms at rest. Vzz is the tensor's principal value of largest size. A coupling is the size of eQVzz/h, for the isotope's tabulated quadrupole moment Q (Stone, IAEA, INDC(NDS)-0833, 2021). A site's number counts its element's sites in the structure's order.", "Spin–orbit coupling is left out, which can move the gradients at and beside Au. In our tests it moved some heavy elements' by next to nothing, and Bi's in Bi₂Se₃ by over half.", "The gradients are those of the magnetic state, whose order, uneven filling of the orbitals or slight distortion can give a site a gradient or an asymmetry that the structure's symmetry forbids. Where it makes a site's atoms differ, the largest is given. An NQR line leaves out the hyperfine field of that order, which would split it.", "The remaining notes are on the crystal's structure and ground state.", "Without a U, r²SCAN can turn an insulating oxide or halide with moments into a metal.", "r²SCAN can give a metal moments that are too large, or that the real one lacks, and can choose the wrong order."], "caution": "Some of these results are doubtful; see the notes after them.", "structure": {"cell": {"a": 3.938, "b": 9.097, "c": 5.691, "beta": 106.13}, "sites": [["Au", "2a", 0, 0, 0], ["Au", "4e", 0.283, 0.1374, 0.5524], ["O", "4e", 0.0629, 0.19, 0.8318], ["O", "4e", 0.4485, 0.0456, 0.2704]], "relaxed_in": "r²SCAN", "starting_structure": "a guess, made by putting other elements into another crystal's structure, and relaxing or resizing it with learned potentials"}, "values": {"sites": {"Au1": {"Vzz_1e21_V_per_m2": 12.9, "asymmetry": 0.18, "Vzz_axis": "at 80° to its shortest bond (to O)", "isotope": "197Au", "quadrupole_coupling_size_MHz": 171, "highest_NQR_line_MHz": 85.8}, "Au2": {"Vzz_1e21_V_per_m2": 8.42, "asymmetry": 0.73, "Vzz_axis": "at 88° to its shortest bond (to O)", "isotope": "197Au", "quadrupole_coupling_size_MHz": 111, "highest_NQR_line_MHz": 60.4}, "O1": {"Vzz_1e21_V_per_m2": -14.2, "asymmetry": 0.07, "isotope": "17O", "quadrupole_coupling_size_MHz": 8.77, "highest_NQR_line_MHz": 2.63}, "O2": {"Vzz_1e21_V_per_m2": -12.1, "asymmetry": 0.11, "isotope": "17O", "quadrupole_coupling_size_MHz": 7.46, "highest_NQR_line_MHz": 2.23}}}, "ground_state": {"method": "r²SCAN", "program": "dft", "energy_above_hull_meV_per_atom": 50, "magnetic_order": "ferromagnetic", "kind_of_order_is_decided_in_this_method": false}, "notes_on_the_results": {"notes": ["By Löwdin's projections in the DFT code, Au1's d orbitals hold 9.05 electrons, and dxy + dx²−y² − (dxz + dyz)/2 − dz² is −0.55, with z along the axis of Vzz; Au2's d orbitals hold 9.13 electrons, and dxy + dx²−y² − (dxz + dyz)/2 − dz² is −0.57, with z along the axis of Vzz. These counts move charge from anions to cations, so they compare only between sites with like neighbours, and to about 0.03 electron. A positive imbalance makes Vzz more positive, but uneven p orbitals, which aren't counted, often outweigh it.", "The gradient at Au1 and Au2 is less sure than the known error says. Those of linear gold(I) were 11 to 38% too small, and those of square-planar gold(III) up to 1.9 mm/s off, most of all where the measured one is near zero.", "At O1 and O2, a coarser mesh of k-points may change the gradient by up to a quarter, or by 0.04 × 10²¹ V/m² where it is small.", "The remaining notes are on the crystal's structure and ground state.", "The magnetic order is undecided, since the lowest states are too close to rank with confidence."]}, "run_times": {"this_property": ["r²SCAN single point with electric field gradients (14 atoms, 960 k-points, spin-polarised): 76 s on 16 vCPUs (Intel Xeon).", "r²SCAN single point with electric field gradients on a coarser k-mesh as a check (14 atoms, 462 k-points, spin-polarised): 76 s on 16 vCPUs (Intel Xeon).", "r²SCAN single point (14 atoms, 462 k-points, spin-polarised): 59 s on 16 vCPUs (AMD EPYC).", "Together these used 56 vCPU-minutes."]}}